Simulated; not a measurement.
{"formula": "LaNb6Sn6", "space_group": "Immm", "property": "electric field gradients and quadrupole couplings", "method": {"name": "r²SCAN", "program": "dft", "known_error": "In our tests on 74 crystals, 83 quadrupole couplings of various elements lay typically 10% from the measured ones, and within 25% four times in five, though small ones can be far off."}, "notes": ["The gradients are for atoms at rest. Vzz is the tensor's principal value of largest size. A coupling is the size of eQVzz/h, for the isotope's tabulated quadrupole moment Q (Stone, IAEA, INDC(NDS)-0833, 2021). A site's number counts its element's sites in the structure's order.", "Spin–orbit coupling is left out, which can move the gradients at and beside Sn. In our tests it moved some heavy elements' by next to nothing, and Bi's in Bi₂Se₃ by over half."], "caution": "Some of these results are doubtful; see the notes after them.", "structure": {"cell": {"a": 5.824, "b": 9.636, "c": 10.065}, "sites": [["La", "2a", 0, 0, 0], ["Nb", "4h", 0, 0.2472, 0.5], ["Nb", "8k", 0.25, 0.25, 0.25], ["Sn", "4g", 0, 0.3354, 0], ["Sn", "4i", 0, 0, 0.335], ["Sn", "4j", 0.5, 0, 0.1667]], "relaxed_in": "r²SCAN", "starting_structure": "a calculated one from the Alexandria database"}, "values": {"sites": {"La": {"Vzz_1e21_V_per_m2": -4.7, "asymmetry": 0.48, "isotope": "139La", "quadrupole_coupling_size_MHz": 23.4, "highest_NQR_line_MHz": 4.9}, "Nb1": {"Vzz_1e21_V_per_m2": -10.1, "asymmetry": 0.9, "Vzz_axis": "along c", "isotope": "93Nb", "quadrupole_coupling_size_MHz": 78.4, "highest_NQR_line_MHz": 12.2}, "Nb2": {"Vzz_1e21_V_per_m2": -10.2, "asymmetry": 0.93, "Vzz_axis": "at 29° to its shortest bond (to Nb)", "isotope": "93Nb", "quadrupole_coupling_size_MHz": 79.3, "highest_NQR_line_MHz": 12.2}, "Sn1": {"Vzz_1e21_V_per_m2": 13.4, "asymmetry": 0.0}, "Sn2": {"Vzz_1e21_V_per_m2": -24.3, "asymmetry": 0.52}, "Sn3": {"Vzz_1e21_V_per_m2": -21.0, "asymmetry": 0.58}}}, "ground_state": {"method": "r²SCAN", "program": "dft", "energy_above_hull_meV_per_atom": 0, "magnetic_order": "none"}, "notes_on_the_results": {"notes": ["By Löwdin's projections, Nb1's d orbitals hold 4.36 electrons, and dxy + dx²−y² − (dxz + dyz)/2 − dz² is −0.18, with z along the axis of Vzz; Nb2's d orbitals hold 4.36 electrons, and dxy + dx²−y² − (dxz + dyz)/2 − dz² is −0.18, with z along the axis of Vzz. These counts move charge from anions to cations, so they compare only between sites with like neighbours, and to about 0.03 electron. A positive imbalance makes Vzz more positive, but uneven p orbitals, which aren't counted, often outweigh it.", "At La, Sn1, Sn2 and Sn3, a coarser mesh of k-points may change the gradient by up to a quarter, or by 0.04 × 10²¹ V/m² where it is small.", "Where the asymmetry is near 1, Vzz's sign and axis say little."]}, "run_times": {"this_property": ["r²SCAN single point with electric field gradients, 2 runs (13 atoms): 13 s (320 k-points) and 23 s (768 k-points) on 16 vCPUs (AMD EPYC).", "r²SCAN single point (13 atoms, 320 k-points): 16 s on 16 vCPUs (AMD EPYC).", "Together these used 14 vCPU-minutes."]}}